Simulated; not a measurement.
{"material": "amorphous SiO₂/largely crystalline HfO₂ with an oxide layer of 75% Ge and 25% Ti", "family": "dipole layers between amorphous silica and largely crystalline hafnia", "design": {"dopant": "Ge", "codopant": "Ti", "share": 25}, "added_cations_1e14_per_cm2": {"Ge": 5.44, "Ti": 1.81}, "method": "Learned potentials made this structure. NEP89 quenched the two films, and PET-MAD relaxed them, and then, with every mass set to 25 u, melted the middle of the stack at 5000 K, held it at 3200 K for 4.5 ps, cooled it to 1400 K in 9 ps and then to 100 K, and relaxed it. r²SCAN at 500 eV (PAW, Γ point, dipole correction) then relaxed it for up to 12 steps, towards 0.12 eV/Å. Atoms tagged 0 stayed where the potentials put them, and those tagged 2 moved as one body. The undoped stacks' and crystalline oxides' values were calculated beforehand in the DFT code, with the same PAW files. A threshold shift is the vacuum step of a blank, which is the same stack with a layer of HfO₂, less this stack's.", "check_against_measurements": "This method missed its check: for six elements, differences between mean shifts were 0.32 V off, where 0.25 was allowed and predicting no change gives 0.44. That supports a large change's direction, and not its size. The other quantities are unchecked. No measured shift was compared for Ge. Measured with Ti alone, in other stacks: about +0.25 V for 1 nm of its oxide (Maeng et al., Applied Physics Letters 96, 082905, 2010).", "limits": "There is no silicon channel, gate metal or fixed charge, and the layer was put at the interface by hand. The potentials have no explicit long-range electrostatics. PET-MAD's energies favour large dipoles more than r²SCAN's do, so it probably exaggerates differences between layers. The slab's free faces can set its gap. The melt's height is fixed by an assumed volume for each oxide, which the added thickness mostly repeats.", "note": "This is one small glass. Its step scatters from glass to glass by 0.6 to 1.2 V, depending on the layer, so only the mean of many is a prediction. A state's shares are as the DFT code divides it among the atoms, and another division would give other shares.", "zero_of_the_shifts": "The blank only adds HfO₂ to HfO₂, which should shift nothing, yet its vacuum step lies 0.26 ± 0.05 V from that of the stack with no layer, for an unknown cause. So the zero of these shifts is unsure by about that much, and those from the blank were mostly more negative than the measured ones. This layer's mean shift is negative from the blank and positive from the stack with no layer, so the calculation doesn't show which way it moves a threshold.", "threshold_shift_of_all_cells_V": {"mean": -0.03, "standard_error": 0.064, "cells": 124, "mean_from_the_stack_with_no_layer": 0.237}, "r2SCAN": {"vacuum_step_hafnia_less_silica_eV": -1.24, "slab_gap_eV": 3.33, "highest_filled_state_shares": {"Si": 0.0, "O": 0.95, "Hf": 0.05, "Ge": 0.0, "Ti": 0.0}, "lowest_empty_state_shares": {"Si": 0.0, "O": 0.21, "Hf": 0.04, "Ge": 0.02, "Ti": 0.73}, "threshold_shift_V": -0.288, "largest_force_left_eV_per_angstrom": 0.106, "dopants": {"Ge": {"effective_coordination_number": 4.28, "oxygen_bond_angstrom": 1.801, "share_of_its_oxygens_on_Si": 0.24, "share_of_its_oxygens_on_Hf": 0.68}, "Ti": {"effective_coordination_number": 3.89, "oxygen_bond_angstrom": 1.862, "share_of_its_oxygens_on_Si": 0.25, "share_of_its_oxygens_on_Hf": 0.75}}, "Si_O_Si_bridges": 41, "oxygens_on_one_Si": 14, "O_O_bonds": 0}, "structure_from_the_learned_potentials": {"cell_angstrom": [10.5, 10.5, 29.0], "elements": "Si O O O O O O O O O Si O Si O O Si Si Si O O O O Si O O O O O Si O O Si O O O Si Si O O O O O O O O Si O Si O O Si Si Si O Si Si Si Si O O Si O O Si O O O Si O O Si O O O Hf Hf Hf O O Hf Hf O O O O Hf O O O Hf O O Hf O O O Hf O O Hf Hf Hf O Hf O O O O Hf O Hf O O O Hf Hf O O O O Hf O Hf O Hf O O O O Hf O O O O O O O Hf O O O O Hf Hf O O O O O O O O Ge O O Ge Ge O O Ge O O Ti O Ti O Ge Ge", "tags": "101111111000101100001001001001001111110001001000101111111000110011000111211211111111222211121212121221211221222221112122212122121222112111211222111111111111111111111111", "positions_angstrom": [[8.237, 6.085, 11.344], [1.604, 3.578, 8.594], [9.03, 1.801, 9.336], [2.986, 3.58, 10.79], [7.237, 6.909, 12.353], [8.307, 9.906, 10.064], [3.718, 9.96, 13.379], [5.36, 5.073, 10.645], [4.772, 9.161, 10.892], [5.848, 6.997, 8.957], [1.526, 3.075, 7.061], [8.261, 9.441, 5.329], [10.138, 1.583, 10.485], [1.726, 1.472, 6.995], [9.778, 6.422, 11.793], [0.056, 3.519, 17.582], [8.939, 3.014, 5.976], [4.393, 4.19, 7.003], [9.164, 0.213, 7.453], [5.529, 4.785, 5.944], [3.803, 1.11, 10.123], [5.599, 0.946, 6.158], [9.341, 0.075, 5.835], [9.338, 10.395, 15.114], [7.541, 5.536, 7.514], [2.897, 3.779, 6.397], [5.373, 2.61, 11.4], [0.413, 10.182, 5.573], [8.28, 0.438, 8.773], [1.811, 7.553, 11.974], [4.138, 5.215, 8.235], [7.196, 8.347, 5.962], [0.463, 2.909, 10.826], [6.956, 10.446, 12.301], [0.538, 0.304, 9.962], [10.162, 9.519, 14.011], [1.114, 9.398, 9.403], [7.353, 0.873, 17.631], [1.435, 9.415, 7.813], [3.192, 10.084, 5.925], [8.231, 4.339, 5.272], [9.317, 1.131, 11.806], [5.116, 2.912, 7.698], [6.744, 0.899, 8.488], [8.235, 6.659, 9.81], [7.1, 5.345, 5.954], [7.702, 2.66, 6.999], [7.386, 6.855, 8.458], [2.611, 9.32, 10.027], [7.171, 6.848, 5.274], [1.536, 3.928, 10.152], [4.724, 5.99, 9.499], [3.771, 2.251, 11.271], [7.714, 4.508, 11.362], [4.05, 10.078, 9.729], [8.431, 10.263, 11.699], [2.515, 0.528, 13.663], [1.708, 10.411, 6.557], [7.702, 8.119, 7.491], [9.097, 1.572, 5.184], [6.126, 4.064, 11.637], [3.525, 4.116, 15.017], [4.488, 10.1, 8.154], [6.295, 1.896, 7.296], [0.358, 8.044, 9.874], [2.913, 1.702, 12.566], [5.653, 8.899, 5.979], [4.717, 10.113, 6.545], [10.487, 3.394, 6.486], [1.136, 5.466, 10.356], [0.658, 6.874, 11.012], [3.497, 6.826, 10.068], [4.787, 6.044, 23.816], [1.294, 6.067, 20.246], [5.511, 3.464, 14.991], [6.226, 9.547, 22.289], [9.069, 10.3, 17.086], [3.991, 6.482, 16.502], [9.965, 2.026, 17.777], [4.255, 0.917, 19.866], [0.118, 7.535, 19.605], [2.498, 0.787, 18.841], [6.328, 10.309, 19.799], [3.49, 5.331, 18.764], [2.345, 6.046, 23.765], [0.975, 2.546, 22.284], [10.038, 9.546, 23.816], [5.111, 0.797, 21.998], [1.361, 6.273, 16.452], [2.616, 0.189, 16.896], [6.093, 8.469, 14.557], [10.36, 7.796, 22.001], [4.035, 7.611, 19.845], [5.112, 7.795, 22.002], [9.98, 7.922, 17.679], [10.361, 4.297, 22.0], [6.113, 7.222, 16.538], [2.345, 2.547, 23.757], [7.762, 3.976, 18.72], [8.892, 4.295, 23.393], [6.229, 2.546, 22.294], [7.786, 1.408, 19.596], [10.038, 6.046, 23.816], [5.301, 4.316, 19.127], [2.301, 7.816, 18.644], [5.111, 4.295, 22.002], [2.387, 0.794, 21.802], [3.994, 9.475, 20.336], [0.976, 6.047, 22.29], [2.345, 9.55, 23.762], [3.639, 4.294, 23.39], [7.596, 2.549, 23.772], [7.639, 4.292, 21.809], [7.317, 8.962, 17.068], [2.066, 4.182, 19.678], [5.636, 10.279, 13.714], [7.639, 0.802, 21.809], [1.14, 2.454, 20.247], [7.638, 7.796, 21.808], [4.786, 9.545, 23.813], [3.639, 0.794, 23.387], [6.06, 2.445, 20.115], [6.226, 6.045, 22.292], [4.651, 0.375, 17.79], [3.64, 7.794, 23.391], [7.596, 9.55, 23.762], [8.199, 6.437, 16.25], [2.389, 4.298, 21.803], [0.764, 9.374, 20.212], [8.89, 7.796, 23.392], [10.04, 2.545, 23.813], [10.36, 0.796, 21.998], [6.353, 5.639, 17.689], [0.665, 10.371, 17.395], [4.787, 2.544, 23.816], [3.743, 2.988, 19.734], [1.064, 10.255, 13.552], [0.547, 0.729, 19.369], [7.596, 6.047, 23.764], [5.185, 8.232, 18.203], [5.465, 6.062, 20.221], [2.388, 7.796, 21.807], [0.976, 9.546, 22.288], [8.892, 0.796, 23.392], [9.103, 6.164, 20.096], [2.865, 8.928, 16.114], [7.249, 3.599, 15.903], [5.888, 4.255, 13.198], [9.279, 9.237, 12.655], [10.303, 8.058, 14.824], [4.372, 7.136, 12.766], [4.751, 3.676, 17.15], [6.129, 9.897, 18.06], [10.49, 4.319, 19.012], [9.144, 10.418, 19.203], [8.964, 4.394, 20.084], [2.598, 7.444, 16.946], [5.582, 1.483, 14.629], [1.708, 3.586, 17.441], [7.854, 4.764, 17.01], [2.575, 1.136, 15.174], [9.038, 2.655, 20.493], [3.246, 4.611, 16.649], [9.708, 4.544, 16.621], [10.052, 6.881, 16.182], [5.919, 5.957, 14.942], [5.921, 6.944, 13.513], [3.504, 7.904, 11.437]]}, "structure_after_r2SCAN": {"cell_angstrom": [10.5, 10.5, 29.0], "elements": "Si O O O O O O O O O Si O Si O O Si Si Si O O O O Si O O O O O Si O O Si O O O Si Si O O O O O O O O Si O Si O O Si Si Si O Si Si Si Si O O Si O O Si O O O Si O O Si O O O Hf Hf Hf O O Hf Hf O O O O Hf O O O Hf O O Hf O O O Hf O O Hf Hf Hf O Hf O O O O Hf O Hf O O O Hf Hf O O O O Hf O Hf O Hf O O O O Hf O O O O O O O Hf O O O O Hf Hf O O O O O O O O Ge O O Ge Ge O O Ge O O Ti O Ti O Ge Ge", "tags": "101111111000101100001001001001001111110001001000101111111000110011000111211211111111222211121212121221211221222221112122212122121222112111211222111111111111111111111111", "positions_angstrom": [[8.368, 6.184, 11.28], [1.604, 3.578, 8.594], [9.046, 1.823, 9.313], [3.14, 3.658, 10.636], [7.359, 7.065, 12.221], [8.385, 9.914, 10.054], [4.012, 10.251, 13.328], [5.452, 5.13, 10.631], [4.851, 9.154, 10.856], [5.848, 6.997, 8.957], [1.526, 3.075, 7.061], [8.261, 9.441, 5.329], [10.196, 1.651, 10.434], [1.726, 1.472, 6.995], [9.892, 6.49, 11.767], [0.608, 4.021, 17.383], [8.939, 3.014, 5.976], [4.393, 4.19, 7.003], [9.164, 0.213, 7.453], [5.529, 4.785, 5.944], [4.007, 1.163, 10.103], [5.599, 0.946, 6.158], [9.341, 0.075, 5.835], [9.731, 10.616, 14.958], [7.541, 5.536, 7.514], [2.897, 3.779, 6.397], [5.564, 2.713, 11.363], [0.413, 10.182, 5.573], [8.28, 0.438, 8.773], [1.94, 7.586, 12.002], [4.138, 5.215, 8.235], [7.196, 8.347, 5.962], [0.564, 2.944, 10.819], [7.13, 10.478, 12.292], [0.582, 0.364, 9.918], [10.503, 9.715, 13.852], [1.179, 9.452, 9.41], [7.867, 1.347, 17.435], [1.435, 9.415, 7.813], [3.192, 10.084, 5.925], [8.231, 4.339, 5.272], [9.392, 1.22, 11.768], [5.116, 2.912, 7.698], [6.744, 0.899, 8.488], [8.331, 6.728, 9.744], [7.1, 5.345, 5.954], [7.702, 2.66, 6.999], [7.386, 6.855, 8.458], [2.662, 9.424, 10.053], [7.171, 6.848, 5.274], [1.628, 3.964, 10.138], [4.736, 5.989, 9.495], [3.969, 2.372, 11.166], [7.871, 4.607, 11.274], [4.118, 10.107, 9.737], [8.589, 10.308, 11.664], [2.769, 0.784, 13.564], [1.708, 10.411, 6.557], [7.702, 8.119, 7.491], [9.097, 1.572, 5.184], [6.302, 4.17, 11.592], [3.978, 4.474, 14.888], [4.488, 10.1, 8.154], [6.295, 1.896, 7.296], [0.471, 8.084, 9.9], [3.094, 1.933, 12.46], [5.653, 8.899, 5.979], [4.717, 10.113, 6.545], [10.487, 3.394, 6.486], [1.24, 5.498, 10.372], [0.79, 6.921, 11.022], [3.542, 6.84, 10.104], [5.374, 6.6, 23.609], [1.864, 6.623, 20.049], [5.962, 3.73, 14.997], [6.813, 10.104, 22.083], [9.55, 10.724, 16.931], [4.511, 6.966, 16.318], [10.501, 2.543, 17.608], [4.748, 1.437, 19.681], [0.673, 8.079, 19.414], [2.985, 1.328, 18.666], [6.857, 10.838, 19.619], [4.038, 5.872, 18.601], [2.932, 6.602, 23.558], [1.563, 3.103, 22.077], [10.625, 10.102, 23.609], [5.698, 1.353, 21.791], [1.911, 6.668, 16.357], [3.062, 0.634, 16.76], [6.362, 8.676, 14.494], [10.947, 8.353, 21.795], [4.54, 8.129, 19.692], [5.699, 8.351, 21.796], [10.513, 8.367, 17.485], [10.948, 4.853, 21.793], [6.61, 7.64, 16.402], [2.932, 3.103, 23.551], [8.361, 4.449, 18.527], [9.479, 4.851, 23.186], [6.816, 3.102, 22.088], [8.314, 1.959, 19.373], [10.625, 6.602, 23.609], [5.827, 4.843, 18.974], [2.819, 8.358, 18.449], [5.698, 4.851, 21.795], [2.974, 1.35, 21.596], [4.509, 10.005, 20.144], [1.564, 6.603, 22.083], [2.933, 10.106, 23.556], [4.226, 4.85, 23.184], [8.184, 3.105, 23.565], [8.226, 4.848, 21.602], [7.799, 9.411, 16.903], [2.612, 4.726, 19.477], [5.891, 10.522, 13.759], [8.226, 1.358, 21.602], [1.687, 3.011, 20.056], [8.225, 8.352, 21.601], [5.374, 10.101, 23.607], [4.226, 1.35, 23.181], [6.61, 2.991, 19.919], [6.813, 6.601, 22.085], [5.141, 0.834, 17.614], [4.228, 8.351, 23.185], [8.183, 10.106, 23.556], [8.692, 6.853, 16.128], [2.976, 4.854, 21.597], [1.304, 9.926, 20.016], [9.478, 8.352, 23.185], [10.627, 3.101, 23.606], [10.947, 1.352, 21.791], [6.853, 6.036, 17.535], [1.131, 10.838, 17.254], [5.374, 3.1, 23.61], [4.271, 3.518, 19.574], [1.369, 10.468, 13.368], [1.035, 1.29, 19.204], [8.184, 6.603, 23.558], [5.69, 8.705, 18.034], [6.008, 6.61, 20.039], [2.976, 8.352, 21.601], [1.563, 10.102, 22.081], [9.479, 1.352, 23.186], [9.68, 6.686, 19.913], [3.318, 9.391, 15.931], [7.769, 3.942, 15.771], [6.133, 4.42, 13.148], [9.551, 9.34, 12.568], [10.783, 8.283, 14.639], [4.528, 7.243, 12.836], [5.229, 4.127, 17.014], [6.628, 10.373, 17.894], [11.047, 4.869, 18.789], [9.647, 10.934, 19.036], [9.546, 4.917, 19.884], [3.107, 7.907, 16.771], [5.949, 1.735, 14.666], [2.254, 4.06, 17.262], [8.358, 5.174, 16.812], [2.825, 1.494, 15.024], [9.61, 3.167, 20.298], [3.737, 5.1, 16.453], [10.246, 5.008, 16.396], [10.566, 7.214, 16.066], [6.406, 6.173, 14.896], [6.138, 7.104, 13.468], [3.634, 7.916, 11.469]]}, "run_times": ["melt and quench of 2 cells with the learned potential PET-MAD, 64 runs (168 atoms): 2,478 to 6,967 s each on 4 vCPUs (AMD EPYC, Intel Xeon).", "r²SCAN relaxation, 127 runs (168 atoms): 91 to 1,007 s each on 16 vCPUs (AMD EPYC, Intel Xeon).", "HSE06 single point, 4 runs (168 atoms): 656 to 1,028 s each on 16 vCPUs (AMD EPYC, Intel Xeon)."]}